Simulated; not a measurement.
{"formula": "K2Co(SeO3)2", "space_group": "C2/m", "property": "altermagnetism and spin splitting", "method": {"name": "r²SCAN+U (U = 2.3 eV on Co)", "program": "dft", "known_error": "Its classing of a given order agreed with a second analysis for all 137 antiferromagnets in our tests, so it is as sure as the calculated order and structure."}, "notes": ["These values belong to the calculated collinear order, which may well not be the real one, and another order would have others.", "The remaining notes are on the crystal's structure and ground state.", "In our tests on oxides, the gap in r²SCAN with a U missed measured ones by 0.5 eV on average, and was about as often too wide as too narrow.", "r²SCAN+U can choose the wrong magnetic order, or give one to a crystal that really has none."], "structure": {"cell": {"a": 9.587, "b": 5.515, "c": 6.942, "beta": 117.13}, "sites": [["K", "4i", 0.1939, 0, 0.5824], ["Co", "2a", 0, 0, 0], ["Se", "4i", 0.3696, 0, 0.107], ["O", "4i", 0.2496, 0, 0.2266], ["O", "8j", 0.0104, 0.2579, 0.7785]], "relaxed_in": "r²SCAN+U (U = 2.3 eV on Co)", "starting_structure": "a calculated one from the Materials Project"}, "values": {"is_altermagnet": false, "largest_spin_moment_within_a_sphere_μB": 2.65}, "ground_state": {"method": "r²SCAN+U", "program": "dft", "energy_above_hull_meV_per_atom": 0, "magnetic_order": "antiferromagnetic"}, "notes_on_the_results": {"notes": ["In the calculated order, spins are opposed in 2/3 of the Co–Co pairs at 5.53 Å and in all at 6.94 Å. The real crystal's pattern can be another.", "It isn't an altermagnet, since a translation takes one spin's atoms to the other's, which makes the two spins' bands the same at every k-point. None of the orders that were searched is one.", "The remaining notes are on the crystal's structure and ground state.", "The crystal's structure is within 0.1 Å of space group R-3m."]}}